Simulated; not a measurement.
{"formula": "MnAu6Ga2", "space_group": "C2/c", "property": "Mössbauer parameters", "of": {"nucleus": "197Au"}, "method": {"name": "r²SCAN", "program": "dft", "known_error": "Those of linear gold(I) were 11 to 38% too small, and those of square-planar gold(III) up to 1.9 mm/s off, most of all where the measured one is near zero. These runs use the DFT code's usual PAW data, as the ground state did."}, "notes": ["The hyperfine field rests on the calculated magnetic order, leaves out its orbital and dipolar parts, which can be as large, and isn't given as a value. It has hardly been tested at this nucleus, and may be several times off.", "Spin–orbit coupling is left out, which can move the gradients at and beside Au. In our tests it moved some heavy elements' by next to nothing, and Bi's in Bi₂Se₃ by over half.", "The gradients are those of the magnetic state, whose order, uneven filling of the orbitals or slight distortion can give a site a gradient or an asymmetry that the structure's symmetry forbids.", "Where the asymmetry is near 1, the signs and Vzz's axis say little.", "The line was fitted to shifts from −1.47 to +2.45 mm/s, so one outside that range may be further off.", "The remaining notes are on the crystal's structure and ground state.", "r²SCAN can give a metal moments that are too large, or that the real one lacks, and can choose the wrong order."], "caution": "Some of these results are doubtful; see the notes after them.", "values": {"sites": {"Au1": {"isomer_shift_mm_per_s": null, "quadrupole_splitting_mm_per_s": 1.06, "Vzz_1e21_V_per_m2": 8.97, "asymmetry": 0.85, "Vzz_axis": "at 63° to its shortest bond (to Ga)", "contact_hyperfine_field_T": null}, "Au2": {"isomer_shift_mm_per_s": null, "quadrupole_splitting_mm_per_s": 1.3, "Vzz_1e21_V_per_m2": 11.8, "asymmetry": 0.49, "Vzz_axis": "at 75° to its shortest bond (to Ga)", "contact_hyperfine_field_T": null}, "Au3": {"isomer_shift_mm_per_s": null, "quadrupole_splitting_mm_per_s": 0.74, "Vzz_1e21_V_per_m2": 6.33, "asymmetry": 0.78, "Vzz_axis": "at 82° to its shortest bond (to Ga)", "contact_hyperfine_field_T": null}}}, "structure": {"cell": {"a": 16.234, "b": 9.197, "c": 4.283, "beta": 98.76}, "sites": [["Mn", "4e", 0, 0.1365, 0.25], ["Au", "8f", 0.0645, 0.3888, 0.5379], ["Au", "8f", 0.1061, 0.1045, 0.8047], ["Au", "8f", 0.246, 0.1052, 0.3557], ["Ga", "8f", 0.1599, 0.3373, 0.1039]], "relaxed_in": "r²SCAN", "starting_structure": "a calculated one from the Alexandria database"}, "ground_state": {"method": "r²SCAN", "program": "dft", "energy_above_hull_meV_per_atom": 68, "magnetic_order": "ferromagnetic", "kind_of_order_is_decided_in_this_method": false}, "notes_on_the_results": {"notes": ["The parameters are for atoms at rest. Velocities are for the γ ray of 77.3 keV. The splitting has the sign of eQVzz, for the ground level's tabulated quadrupole moment Q of +547 mb (Stone, IAEA, INDC(NDS)-0833, 2021). A site's number counts its element's sites in the structure's order.", "At Au1 the isomer shift comes out as +1.71 mm/s.", "At Au1 the calculation gives a contact hyperfine field of −34.2 T, counted as positive along the crystal's net spin moment.", "At Au2 the isomer shift comes out as +2.51 mm/s.", "At Au2 the calculation gives a contact hyperfine field of −148.5 T, counted as positive along the crystal's net spin moment.", "At Au3 the isomer shift comes out as +1.52 mm/s.", "At Au3, a coarser mesh of k-points changes the quadrupole splitting by 0.04 mm/s.", "At Au3 the calculation gives a contact hyperfine field of −0.8 T, counted as positive along the crystal's net spin moment.", "By Löwdin's projections in the DFT code, Au1's d orbitals hold 9.68 electrons, and dxy + dx²−y² − (dxz + dyz)/2 − dz² is −0.02, with z along the axis of Vzz; Au2's d orbitals hold 9.71 electrons, and dxy + dx²−y² − (dxz + dyz)/2 − dz² is −0.04, with z along the axis of Vzz; Au3's d orbitals hold 9.67 electrons, and dxy + dx²−y² − (dxz + dyz)/2 − dz² is −0.04, with z along the axis of Vzz. These counts move charge from anions to cations, so they compare only between sites with like neighbours, and to about 0.03 electron. A positive imbalance makes Vzz more positive, but uneven p orbitals, which aren't counted, often outweigh it.", "The isomer shift is against a source in Pt, from the density at the nucleus by a straight line that is fitted to the measured shifts of 12 sites. It misses those by nearly a fifth of their range, so the shift isn't given as a value.", "The remaining notes are on the crystal's structure and ground state.", "The magnetic order is undecided, since the lowest states are too close to rank with confidence."]}, "run_times": {"this_property": ["r²SCAN single point with electric field gradients (18 atoms, 640 k-points, spin-polarised): 3.4 min on 16 vCPUs (Intel Xeon).", "r²SCAN single point with electric field gradients on a coarser k-mesh as a check (18 atoms, 270 k-points, spin-polarised): 3.1 min on 16 vCPUs (Intel Xeon).", "r²SCAN single point (18 atoms, 324 k-points, spin-polarised): 3.0 min on 16 vCPUs (Intel Xeon).", "Together these used 2.5 vCPU-hours."]}}